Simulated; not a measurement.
{"formula": "HfFeGe", "space_group": "P-62m", "property": "a calculation that gave no result", "of": {"calculation": "magnetocrystalline anisotropy", "settings": {"functional": "r2SCAN", "self-consistent": false}}, "method": {"name": "magnetocrystalline anisotropy, for the crystal as relaxed in r²SCAN", "program": "dft"}, "notes": ["The remaining notes are on the crystal's structure and ground state.", "A real form can lie above another if it is made at high pressure or temperature. DFT can also misrank two forms, as r²SCAN puts rutile above anatase, and hcp Co above bcc.", "r²SCAN puts the magnetic metals Cr, Fe and Co too low in energy beside many of their compounds, so one that has been made can seem unstable, most of all where that element is among its competing phases.", "r²SCAN can give a metal moments that are too large, or that the real one lacks, and can choose the wrong order."], "caution": "The crystal's structure or ground state is in some doubt; see the notes after the results.", "structure": {"cell": {"a": 6.698, "c": 3.609}, "sites": [["Hf", "3f", 0.4088, 0, 0], ["Fe", "3g", 0.7507, 0, 0.5], ["Ge", "1a", 0, 0, 0], ["Ge", "2d", "1/3", "2/3", 0.5]], "relaxed_in": "r²SCAN", "starting_structure": "a calculated one from the Materials Project"}, "ground_state": {"method": "r²SCAN", "program": "dft", "energy_above_hull_meV_per_atom": 21, "magnetic_order": "ferrimagnetic", "kind_of_order_is_decided_in_this_method": false}, "notes_on_the_results": {"notes": ["The anisotropy is not settled, since the spins' response to spin–orbit coupling comes out unstable. An unstable response may be the method's fault, or the calculated collinear order may be no minimum.", "The remaining notes are on the crystal's structure and ground state.", "The crystal lies 21 meV per atom above another structure of this formula, one from our own calculations in space group Pnma.", "The magnetic order is undecided, since most of the net moment is that of Fe spins, alone or in chains or layers, on which the other spins' couplings largely cancel, and no order was obtained that differs only in that these alternate.", "A non-collinear magnetic order, of which none was calculated, is likely to be lower.", "In its magnetic order, a distortion shifts atoms by up to 0.01 Å, which is averaged out in the structure that is given."]}, "run_times": {"this_calculation": ["r²SCAN single point with force-theorem magnetic anisotropy, stopped by an error, 3 runs (9 atoms, 324 k-points, spin-polarised): 70 s to 2.3 min each on 16 vCPUs (AMD EPYC), summing to 4.8 min."]}}